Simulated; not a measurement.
{"formula": "TiCrIrGa", "space_group": "F-43m", "property": "magnetocrystalline anisotropy and orbital moments", "method": {"name": "r²SCAN with spin–orbit coupling, by second variation with a local stand-in for r²SCAN's exchange–correlation kernel in the spins' response", "program": "dft", "known_error": "On 20 ferromagnetic metals in our tests, given their measured structures and orders, it had the measured easy direction for 15 and the anisotropy constant within a factor of two for 10, but another order can reverse its sign."}, "notes": ["Orbital moments are means over a site's atoms, within atomic spheres, in second variation, and positive where parallel to the atom's spin.", "With so heavy an element, second variation can be a third off a self-consistent result.", "The finest k-mesh has 1,568 points, with 129 empty bands and a smearing of 0.1 eV.", "The anisotropy is for 0 K, and includes the dipolar energy. We haven't tested the orbital moments against measurements.", "The remaining notes are on the crystal's structure and ground state.", "r²SCAN puts the magnetic metals Cr, Fe and Co too low in energy beside many of their compounds, so one that has been made can seem unstable, most of all where that element is among its competing phases.", "r²SCAN can give a metal moments that are too large, or that the real one lacks, and can choose the wrong order."], "caution": "The crystal's structure or ground state is in some doubt; see the notes after the results.", "structure": {"cell": {"a": 6.091}, "sites": [["Ti", "4a", 0, 0, 0], ["Cr", "4c", 0.25, 0.25, 0.25], ["Ir", "4d", 0.75, 0.75, 0.75], ["Ga", "4b", 0.5, 0.5, 0.5]], "relaxed_in": "r²SCAN", "starting_structure": "a calculated one from the Open Quantum Materials Database"}, "values": {"anisotropy_constant_MJ_per_m3": 1.16, "anisotropy_energy_meV_per_magnetic_atom": 0.41, "easy_axis": "[1 −1 1]", "direction_is_clear_of_the_k_point_error": true, "orbital_moments_μB": {"spins along [1 −1 1]": {"Ti": -0.004, "Cr": 0.052, "Ir": 0.012, "Ga": 0.002}, "spins along [110]": {"Ti": -0.003, "Cr": 0.034, "Ir": 0.012, "Ga": 0.001}}}, "ground_state": {"method": "r²SCAN", "program": "dft", "energy_above_hull_meV_per_atom": 96, "magnetic_order": "antiferromagnetic", "kind_of_order_is_decided_in_this_method": false}, "notes_on_the_results": {"notes": ["In the calculated order, spins are opposed in 1/4 of the Cr–Cr pairs at 4.31 Å and in half at 6.09 Å. The real crystal's pattern can be another.", "Spin–orbit coupling is added to the collinear state by second variation. In r²SCAN the spin moments within atomic spheres are Ti ±0.31 and ±0.22; Cr ±3.12 and ±1.76; Ir ±0.09 and ±0.04 μB. The magnetic atoms are taken to be those of Cr.", "The easy axis is [1 −1 1]. Spins at right angles to it, along [110], cost 0.41 meV per magnetic atom more, so K = 1.16 MJ/m³, to within about 0.06 from the k-points and their smearing. The order has less symmetry than the crystal, and this is for the domain whose spins are reversed by the shortest step along [1 −1 2] and kept by that along [121].", "In meV per magnetic atom, the energy along [110] less that along [1 −1 1] is made of +0.44 from spin–orbit coupling in second variation and −0.03 from the dipolar fields of every atom's moment (without a sample's shape). Half the change in each element's spin–orbit energy is Ti −0.01, Cr +0.09, Ir +0.44, Ga −0.03. That splits what two elements cause together equally between them, and would add up to the first part if second order were exact.", "The remaining notes are on the crystal's structure and ground state.", "The magnetic order is undecided, since the lowest states are too close to rank with confidence.", "In its magnetic order, a distortion strains the crystal by up to 0.3% and shifts atoms by up to 0.06 Å, which is averaged out in the structure that is given.", "Spin–orbit coupling takes the ground state's density of states at the Fermi level from 0.61 to 0.31 per eV per atom. So large a change may come from a sharp peak, and is then unreliable."]}, "run_times": {"this_property": ["r²SCAN single point with force-theorem magnetic anisotropy, 2 runs (16 atoms, 196 k-points, spin-polarised): 1.9 min and 5.9 min (1,568-point k-mesh for the non-self-consistent bands) on 16 vCPUs (Intel Xeon).", "pymatgen, Ewald sums of magnetic dipoles: 1 s on 4 vCPUs (Intel Xeon).", "Together these used 2.1 vCPU-hours."]}}